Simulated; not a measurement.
{"film": "amorphous Ga–Zn oxide (Ga:Zn = 1:5)", "defect": "one added H", "method": "Plane-wave PAW DFT in VASP 6.6.1, with the potentials In_d, Ga_d_GW, Zn, O and H, at 450 eV, in a periodic amorphous cell of about 72 metal atoms, made self-consistent at the one k-point (¼, ¼, ¼). Each run begins with a rough one in PBEsol, which in a charged cell gives a BRMIX warning, as it starts from neutral atoms. Every run is a single point at a structure that r²SCAN relaxed in our DFT code, in a cell that a learned potential had quenched. A defect's structure is a minimum from a search about one site. It needn't be the lowest there, nor its charge the stable one. The cell has one defect for about 100 O, and a uniform background cancels any charge. Its O are matched to the perfect film's by the least movement, which also names any vacant site, and a distance from the defect is from the nearest of that site and its H. r²SCAN and LAK are meta-GGAs, and HSE06 is a screened hybrid. A shift is a core electron's binding energy, as XPS sees it, less its element's mean in the perfect cell. An initial-state shift has no hole, and is that of the depth of r²SCAN's 1s level, for the metals too. A shift with the hole comes from the cost in total energy of taking an electron from one atom's O 1s, In 3d, Ga 2p or Zn 2p shell and out of the cell, while the valence electrons relax, without spin, and the atoms and the other core electrons are held. That cost less the 1s level's depth is set against its mean over eight O, or two atoms of that metal, drawn at random from the perfect cell, and the difference is added to the initial-state shift. A defect's cell is aligned with the perfect one on the levels of the half of the atoms that lie furthest from the defect. The atoms described are any hydroxyl's O, the nearest metal to any H on metal and, where electrons are trapped, the nearby metal or pair of metals whose spheres gain most s electrons in r²SCAN. Beside an H, those must also match the metals that hold the electrons in our DFT code. If that leaves no O or no metal, the most changed one is added, which is that within 4 Å whose 1s level the defect moves most, up or down. In, Ga and Zn count as bonded to O within 2.65, 2.35 and 2.5 Å, and to H within 2.45, 2.2 and 2.25, and H to O within 1.3.", "film's_making": "The film is modelled by 7 cubic, periodic and stoichiometric cells of 150 atoms, with no surface and no hydrogen of their own. A learned potential cooled each from a melt, at 30 K/ps from 1,900 to 700 K, at no pressure. Most compositions were cooled more slowly, but those like this one then tend to crystallise. 1 more of this film's cells was dropped for beginning to crystallise. r²SCAN relaxed the cells to zero pressure, though a cube keeps a shear stress of about 1 GPa, and aged them: it put a vacancy (neutral, and +2) or a proton at each O, or a hydride beside each metal atom, relaxed, undid that and relaxed again, and kept any form that was over 0.04 eV lower with no O–O or metal–metal bond. A wider search can still find lower ones. A sputtered or ALD film isn't made so, and its structure may differ.", "known_errors": "An initial-state shift can have the wrong sign beside a defect: in our first 450 or so defects, r²SCAN's hole added 0.4 to 1.0 eV at a hydroxyl, and took 0.3 to 1.0 eV from a metal with trapped electrons, 0.2 ± 0.1 from a hydride's metal and 0.1 ± 0.2 from an O beside a vacancy. Beside a charged defect that was alone, with no free carriers, the shifts would be roughly 0.2 eV higher for each positive charge and lower for each negative one, which can be 100% of them, and that isn't added. The few drawn atoms leave the zero of the shifts with a hole unsure by about 0.04 eV, or 8% of a shift of 0.5 eV. In five defects' cells, a cutoff of 600 eV or four k-points moved r²SCAN's shifts by at most 0.01 eV, or 2% of their mean size. Between gases, such shifts were within about 5% of those of PySCF with all electrons, though each metal had only two or three gases. No larger cell was tried, and no second code has repeated a film.", "lab_check": "Against hydroxyls' measured O 1s shifts in eight crystalline hydroxides and oxyhydroxides, r²SCAN's were 14% (0.16 eV) off on average, mostly too small, which passes our bar of 25%. LAK's and HSE06's were 12% off. In amorphous InGaZnO₄, ZnGa₂O₄ and ZnAl₂O₄, seven separations of O 1s from a metal's line, less the same in that metal's own oxide, were 92% (0.23 eV) off in r²SCAN, which misses that bar, though the sources themselves scatter by 0.1 to 0.3 eV. The shifts of metal–metal bonds in GaSe and InSe had the right sign and were 33% too small, but are too few for a test. No shift at a vacancy or a hydride was checked.", "series": "XPS shifts: added H atoms in amorphous Ga–Zn oxide (Ga:Zn = 1:5)", "cell": {"name": "cell 1, site 86", "atoms_with_no_defect": "Ga12 Zn60 O78", "side_Å": 12.43, "film's_density_g/cm³": 5.27}, "charge": "+1", "hydrogen_is": "a hydroxyl", "atoms_within_4_Å_of_the_defect_or_described_below,_by_their_numbers_in_this_cell,_xyz_in_Å": "H 150: 0.00 0.00 0.00; O 82: 0.52 0.68 -0.46; O 79: -1.13 -1.80 0.34; Zn 42: 2.21 -0.25 -1.00; Zn 58: -0.40 -2.05 -1.37; Zn 54: -0.55 0.98 -2.25; Zn 43: -1.26 -0.81 2.07; Zn 28: 1.08 2.18 0.95; O 86: -2.22 1.04 -1.23; Ga 0: -2.01 1.92 0.36; O 109: 1.12 0.96 2.44; O 89: -1.94 0.96 1.90; Zn 33: 1.88 -0.80 2.26; O 144: -0.56 -0.82 -2.92; O 99: 1.61 -2.03 -1.74; O 94: 2.85 -1.13 0.61; O 120: -0.59 3.14 0.42; O 134: 0.30 -1.65 2.94; O 127: 3.13 1.26 -1.75; O 128: -0.09 2.73 -2.80; Zn 51: 2.75 -2.85 -0.26; Ga 6: -2.03 -3.24 1.07", "atoms": [{"line": "O 1s of atom 82", "is": "a hydroxyl's O", "neighbours_(and_how_many_O_each_metal_has)": "Zn at 2.00 Å (4 O), Zn at 2.11 Å (4 O), Zn at 2.14 Å (4 O); H at 0.972 Å", "from_the_defect_Å": 0.97, "in_the_perfect_film": "Zn at 1.95 Å (4 O), Zn at 2.02 Å (4 O), Zn at 2.02 Å (4 O), Zn at 2.07 Å (4 O)", "moved_from_there_Å": 0.28, "initial-state_shift_in_r²SCAN_eV": 0.85, "of_which_the_change_from_the_perfect_film_eV": 1.09, "shift_with_the_hole_eV": {"r²SCAN": 1.47, "LAK": 1.62, "HSE06": 1.49}}, {"line": "Zn 2p of atom 43", "is": "the most changed metal within 4 Å", "neighbours": "O at 1.91, 1.97, 2.00 and 2.13 Å; nearest metal Ga at 2.74 Å", "from_the_defect_Å": 2.55, "in_the_perfect_film": "O at 1.93, 1.97, 2.00 and 2.07 Å; nearest metal Zn at 2.82 Å", "moved_from_there_Å": 1.12, "initial-state_shift_in_r²SCAN_eV": 0.15, "of_which_the_change_from_the_perfect_film_eV": 0.54, "shift_with_the_hole_eV": {"r²SCAN": 0.32, "LAK": 0.32, "HSE06": 0.31}}], "other_atoms_within_4_Å": {"columns": "the atom (and its neighbours), its distance from the defect in Å, its initial-state shift in r²SCAN, and the change in that from the perfect film, in eV", "rows": ["O 79 (GaZn2) 2.16 -0.23 0.26", "Zn 42 (4 O) 2.44 0.12 0.26", "Zn 58 (4 O) 2.49 -0.06 0.20", "Zn 54 (4 O) 2.52 0.15 0.31", "Zn 28 (4 O) 2.62 -0.17 0.12", "O 86 (Ga2Zn) 2.74 0.31 0.12", "Ga 0 (4 O) 2.80 0.00 -0.03", "O 109 (GaZn2) 2.85 -0.33 0.08", "O 89 (Ga2Zn) 2.88 0.17 0.15", "Zn 33 (4 O) 3.05 -0.29 0.01", "O 144 (Zn4) 3.08 0.15 0.09", "O 99 (Zn5) 3.12 -0.11 0.07", "O 94 (Zn4) 3.12 0.15 0.13", "O 120 (GaZn3) 3.22 0.23 -0.01", "O 134 (Zn4) 3.38 0.15 0.17", "O 127 (Zn4) 3.80 0.38 0.04", "O 128 (Zn4) 3.91 0.19 0.09", "Zn 51 (4 O) 3.96 -0.18 0.07", "Ga 6 (4 O) 3.97 0.18 0.48"]}, "initial-state_shifts_in_r²SCAN_of_the_cell's_77_O_other_than_a_hydroxyl's": {"mean_change_from_the_perfect_film_of_the_11_within_4_Å_eV": 0.11, "greatest_eV": {"here": 1.44, "at_the_same_sites_in_the_perfect_film": 1.13}, "number_over_+0.8_eV": {"here": 1, "at_the_same_sites_in_the_perfect_film": 1}}, "rough_addition_to_the_shifts_beside_the_defect_if_it_were_alone,_with_no_background_or_free_carriers,_as_a_point_charge_in_the_film's_calculated_static_permittivity_eV": 0.24, "mean_seconds_for_one_hole_on_16_vCPUs,_with_the_last_two_starting_from_r²SCAN's_orbitals": {"the start in PBEsol": 188, "r²SCAN": 226, "LAK": 277, "HSE06": 1898}, "run_times": ["r²SCAN ground state, with core levels and field gradients, in VASP, 2 runs (150 to 151 atoms): 291 to 434 s each on 16 vCPUs (AMD EPYC, Intel Xeon).", "single points with a core hole in r²SCAN, then LAK, then HSE06, in VASP, 2 runs (151 atoms): 2,227 to 2,956 s each on 16 vCPUs (AMD EPYC, Intel Xeon).", "LAK ground state, with core levels and field gradients, in VASP (151 atoms): 552 s on 16 vCPUs (AMD EPYC).", "HSE06 ground state, with core levels and field gradients, in VASP (151 atoms): 2,530 s on 16 vCPUs (AMD EPYC)."]}